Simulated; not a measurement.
{"formula": "BaCuHgF6", "space_group": "C2", "property": "magnetic ordering temperature, exchange couplings and magnons", "method": {"name": "r²SCAN+U (U = 3 eV on Cu) fit to collinear orders' energies, with a classical Monte Carlo", "program": "The DFT code and UppASD 6.0.2", "known_error": "Our tests had too few crystals with such spins to give its error."}, "notes": ["These values belong to the calculated collinear order, which may well not be the real one, and another order would have others.", "The couplings are from the energies of collinear orders, with the relaxed crystal held. 20 runs were made, in cells of up to 36 atoms. The k-meshes have 16 to 40 points.", "The Curie–Weiss temperature is much rougher than an ordering temperature, and can have the wrong sign where couplings compete.", "With the same couplings, quantum spins S would have mean-field and Curie–Weiss temperatures (S + 1)/S times as large as these classical ones.", "With a U the couplings and magnons may still be too strong. Classical spins order too low, which can hide that in the temperature.", "The values leave out spin–orbit coupling.", "The remaining notes are on the crystal's structure and ground state.", "In our tests on five chlorides and bromides, the gap in r²SCAN with a U was up to 1.5 eV too narrow. We have tested no fluoride, whose gap may be several eV too narrow.", "r²SCAN+U can choose the wrong magnetic order, or give one to a crystal that really has none."], "caution": "Some of these results are doubtful; see the notes after them.", "values": {"curie_temperature_K": null}, "structure": {"cell": {"a": 6.017, "b": 8.762, "c": 5.804, "beta": 96.8}, "sites": [["Ba", "2a", 0, 0, 0], ["Cu", "2b", 0, 0.298, 0.5], ["Hg", "2b", 0, 0.6754, 0.5], ["F", "4c", 0.1677, 0.4498, 0.6746], ["F", "4c", 0.1695, 0.1472, 0.6789], ["F", "4c", 0.2236, 0.7712, 0.7881]], "relaxed_in": "r²SCAN+U (U = 3 eV on Cu)", "starting_structure": "a calculated one from the Alexandria database"}, "ground_state": {"method": "r²SCAN+U", "program": "dft", "energy_above_hull_meV_per_atom": 62, "magnetic_order": "ferromagnetic", "kind_of_order_is_decided_in_this_method": false}, "notes_on_the_results": {"notes": ["Without a U, this fit gave KCuF₃ five times its measured temperature, so with spins on Cu none of the figures below is given as a value.", "They are fitted to E = −Σ J e·e over pairs of unit vectors, so a positive J favours parallel spins. There are 7 couplings, out to 8.8 Å, which take in those of longer bonds. Of the couplings, 1 is too small to tell from none, and taken as none. The fit misses the energies by 0.00 meV per spin, where those energies span 0.15 meV per spin. The spins are Cu 1.0 μB, by the orders' net moments. One of the orders lies 0.11 meV per spin below the calculated order.", "The chief couplings in meV, each with the first atom's number of such neighbours: Cu–Cu +0.01 (4 at 5.31 Å), −0.01 (2 at 5.80 Å), 0.00 (2 at 6.02 Å), −0.05 (2 at 7.85 Å), 0.00 (4 at 8.13 Å), 0.00 (2 at 8.76 Å).", "All of one atom's couplings add up to: Cu −0.08 meV.", "Cooled in UppASD, the model ends in another collinear order, 0.11 meV per spin below this order. In that state the Cu–Cu pairs at 5.80 Å that are parallel in this order have a mean cosine of −1.00, and the Cu–Cu pairs at 7.85 Å that are parallel in this order have a mean cosine of −1.00.", "In a classical Monte Carlo (UppASD) the cooled state orders at 0.37 K, against 0.58 K in mean field. That state isn't the collinear order that was calculated. The Curie–Weiss temperature is −0.31 K for these classical spins.", "The remaining notes are on the crystal's structure and ground state.", "The magnetic order is undecided, since the lowest states are too close to rank with confidence."]}, "run_times": {"this_property": ["r²SCAN+U single point, 6 runs (18 atoms, spin-polarised): from 48 s (30 k-points) to 68 s (36 k-points) on 4 vCPUs (Intel Xeon), summing to 5.6 min.", "r²SCAN+U single point, 14 runs (spin-polarised): from 8 s (18 atoms, 40 k-points) to 47 s (36 atoms, 16 k-points) on 16 vCPUs, summing to 5.7 min.", "UppASD, classical Heisenberg Monte Carlo temperature scan with the model's ground state (1 spin and 8 couplings per cell, supercells of some thousands of spins): 33 s on 16 vCPUs (AMD EPYC).", "Together these used 2.0 vCPU-hours."]}}